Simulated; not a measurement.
{"title": "On bare amorphous Al₂O₃, CF₄ hands one F to one Al atom, while the rest of it bonds to an O atom", "sort": "barrier of a ligand's transfer to an oxide", "process": "A model of a step in thermal atomic layer etching. Materials and reagents are varied systematically, so this pair needn't be a known or workable etch.", "equation": "O* + CF₄ → O–CF₃* + F*", "notation": "A star marks what is bound to the surface. Each gas is the one written molecule, though some would condense or form dimers, as those of Al and Ga do strongly.", "surface": "bare amorphous Al₂O₃. The reacting atom is one of the top Al atoms, chosen for its low coordination. It starts with 3 O as neighbours. Only paths that hand the ligand to that atom were searched.", "series": [{"series": "On oxides, CF₄ hands one F to a metal atom, while the rest of it bonds to an O atom", "what_changes": "the surface", "here": "bare amorphous Al₂O₃"}, {"series": "On bare amorphous Al₂O₃, a reagent hands one F to one Al atom, while the rest of it bonds to an O atom", "what_changes": "the reagent", "here": "CF₄"}, {"series": "On bare amorphous Al₂O₃, MF₄ hands one F to one Al atom, while the rest of it bonds to an O atom", "what_changes": "the central atom M", "here": "C"}], "method": {"slab": "The slab was cut from a glass that the learned potential PET-MAD-S 1.6 quenched from the melt, and that r²SCAN+rVV10 relaxed to zero stress. Its lower part is held, and carries three split water molecules. That potential placed the water, and annealed the slab, and r²SCAN+rVV10 then chose among several forms. For this record DFT relaxed all but the 52 held atoms of the slab's 99 (Al₃₆H₆O₅₇), in a periodic cell of 10.36 by 10.70 Å at 90° (1.11 nm²) that is 27.5 Å high.", "dft": "Plane-wave PAW DFT, with a cutoff of 570 eV (around which the plane waves fade out), the Γ point alone, Gaussian smearing of 0.02 eV and a dipole correction. Each gas is one molecule in a box, at the same cutoff. Structures were converged on r²SCAN+rVV10's own forces, to 0.03 eV/Å unless a doubt says otherwise, by our optimiser, in which a learned potential only chooses the next point. Each energy is then a single point with a search for lower electronic states, magnetic ones included. The values in HSE06-D3(BJ), rev-vdW-DF2, RPBE and ωB97M-V are such single points on r²SCAN+rVV10's structures, and not those methods' own minima or saddles. RPBE has no dispersion term, so can put a state that dispersion binds, as it does a large adsorbed molecule, far too high.", "search": "Paths were searched with the potential PET-MAD (PET-MAD-S 1.6, learned from r²SCAN without spin), with D3(BJ) added. From 32 choices of reacting atoms it relaxed 199 poses with the bonds half made, tried to climb from 33 of them to saddles, and drove the bonds from 20 other starts, and found 16 paths, repeats included. The choices were of these sorts: C goes to a bridging O of the same Al atom; C goes to a bridging O that isn't bonded to that Al atom. 3 of the lowest paths were then tried in DFT. The record gives one that runs downhill from the gas if there is one, and otherwise the lowest, preferring those without side reactions. Each saddle has a negative curvature in DFT, and was followed down on both sides. A lower path, or another reaction altogether, may exist. Any barrier between the gas and the path's start wasn't searched for in DFT.", "zero_point_terms": "They are harmonic, from the vibrations of 10 atoms at and around the reacting bonds, with all the others held.", "warnings": "The optimiser's points go through the program's interface for dynamics, which can warn of a trajectory's energy whenever the search jumps to an unrelated structure. A real change of electronic state at a given structure shows against its single point, and is then listed as a doubt."}, "known_errors": ["This sort of step hasn't been checked against measurements on surfaces.", "A search with twice the effort and another seed led DFT to a highest saddle or a product over 0.1 eV lower in 8 of 28 repeated cases (by up to 1.19 eV), and to another sort of outcome in 3. On bare oxides alone, it found a lower one in 4 of 7. A finer k-mesh changed 14 cases' energies by 0.003 eV on average (0.4% of their mean size), and by at most 0.01.", "Molecules and crystals passed our check of the changes between like cases, against measured or tabulated enthalpies, which include the vibrations that these energies lack. r²SCAN+rVV10's mean errors, with their shares of the enthalpies' mean size, were 0.17 eV (5%) for 19 sublimations of halides, 0.10 eV (9%) for 13 gaseous dimers and adducts, 0.31 eV (33%) for 9 gas reactions that each exchange two to four F for Cl (half of it from InF₃ alone) and 0.33 eV (35%) for 4 reactions that form gaseous acetylacetonates. In the first two groups its values mostly lie above the enthalpies. On r²SCAN+rVV10's structures the four shares were 4, 8, 50 and 52% in HSE06-D3(BJ); 11, 10, 39 and 46% in rev-vdW-DF2; 43, 42, 41 and 53% in RPBE; 4, 5, 35 and 24% in ωB97M-V.", "Energies are electronic ones, extrapolated to no smearing, with no zero-point, thermal or entropy terms and no spin–orbit coupling. They hold for this slab and coverage, and the slab's size wasn't varied for this case.", "Products in which the halogen has also taken the site of one of the surface's O weren't sought, so the series leave out the few that turned up. "], "doubts": ["This is one patch of 1.1 nm² of one glass, whose sites differ from each other and from other patches'."], "reacting_bonds": {"site_and_mechanism": "C goes to a bridging O of the same Al atom", "bonds_to_form": ["F101–Al88", "C100–O71"], "bonds_to_break": ["C100–F101"], "bonds_free_to_break_or_stay": ["O71–Al88"]}, "outcome": "One saddle was found on the path.", "values": [{"quantity": "barrier", "definition": "The energy of the saddle less that of the path's start.", "eV": {"r²SCAN+rVV10": 1.47, "HSE06-D3(BJ)": 1.78, "rev-vdW-DF2": 1.33, "RPBE": 1.48, "ωB97M-V": 1.8}, "agreement": "The slab's 4 methods with dispersion span 0.47 eV, or 32% of r²SCAN+rVV10's value.", "zero_point_term_to_add_eV": {"r²SCAN+rVV10": -0.03}}, {"quantity": "saddle's energy from the gas", "definition": "The energy of the saddle less that of the reactants apart. It's negative where the saddle lies below the gas's level.", "eV": {"r²SCAN+rVV10": 1.15, "HSE06-D3(BJ)": 1.57, "rev-vdW-DF2": 1.12, "RPBE": 1.58, "ωB97M-V": 1.51}, "agreement": "The slab's 4 methods with dispersion agree on the sign, and span 0.45 eV, or 39% of r²SCAN+rVV10's value. RPBE, without dispersion, has the same sign as r²SCAN+rVV10.", "zero_point_term_to_add_eV": {"r²SCAN+rVV10": -0.01}}, {"quantity": "reverse barrier", "definition": "The energy of the saddle less that of the path's end.", "eV": {"r²SCAN+rVV10": 3.63, "HSE06-D3(BJ)": 3.9, "rev-vdW-DF2": 3.37, "RPBE": 3.27, "ωB97M-V": 3.95}, "agreement": "The slab's 4 methods with dispersion span 0.58 eV, or 16% of r²SCAN+rVV10's value.", "zero_point_term_to_add_eV": {"r²SCAN+rVV10": -0.04}}, {"quantity": "largest rise", "definition": "Each method's own largest rise from one state to a later one, between the reactants and the products, among the states that it calculated. In r²SCAN+rVV10 it's from the path's start to the saddle.", "eV": {"r²SCAN+rVV10": 1.47, "HSE06-D3(BJ)": 1.78, "rev-vdW-DF2": 1.33, "RPBE": 1.58, "ωB97M-V": 1.8}, "agreement": "The slab's 4 methods with dispersion span 0.47 eV, or 32% of r²SCAN+rVV10's value.", "zero_point_term_to_add_eV": {"r²SCAN+rVV10": -0.03}}, {"quantity": "adsorption energy", "definition": "The energy of the path's start less that of the reactants apart. It's negative where the gas binds, before it reacts. Only places near the reacting sites were searched.", "eV": {"r²SCAN+rVV10": -0.33, "HSE06-D3(BJ)": -0.21, "rev-vdW-DF2": -0.21, "RPBE": 0.1, "ωB97M-V": -0.29}, "agreement": "The slab's 4 methods with dispersion agree on the sign, and span 0.12 eV, or 36% of r²SCAN+rVV10's value. RPBE, without dispersion, has the opposite sign to r²SCAN+rVV10.", "zero_point_term_to_add_eV": {"r²SCAN+rVV10": 0.02}}, {"quantity": "reaction energy", "definition": "The energy of the path's end less that of the reactants apart. It's negative where the step releases energy. The product is the minimum in which this path ends, and may not be the lowest.", "eV": {"r²SCAN+rVV10": -2.49, "HSE06-D3(BJ)": -2.33, "rev-vdW-DF2": -2.26, "RPBE": -1.69, "ωB97M-V": -2.44}, "agreement": "The slab's 4 methods with dispersion agree on the sign, and span 0.23 eV, or 9% of r²SCAN+rVV10's value. RPBE, without dispersion, has the same sign as r²SCAN+rVV10.", "zero_point_term_to_add_eV": {"r²SCAN+rVV10": 0.03}}, {"quantity": "reaction energy to the lowest product found", "definition": "The same equation's energy, to a product that DFT relaxed from a given start, which came from a separate calculation of how this gas splits on this face. No path to that product is given. This case's series take this value. Its route or site: C goes to a bridging O of the same Al atom. In it O71 is bonded to C100, Al88 and Al89; Al88 is bonded to O82, O61, O71, O50 and O56; C100 is bonded to F102, O71, F103 and F104; F101 is bonded to Al75. In that product the ligand is mainly on another metal atom than the reacting one.", "eV": {"r²SCAN+rVV10": -2.79, "HSE06-D3(BJ)": -2.67, "rev-vdW-DF2": -2.65, "RPBE": -2.01, "ωB97M-V": -2.85}, "agreement": "The slab's 4 methods with dispersion agree on the sign, and span 0.20 eV, or 7% of r²SCAN+rVV10's value. RPBE, without dispersion, has the same sign as r²SCAN+rVV10."}], "rate_constants": {"about": "log₁₀ of rates in s⁻¹ over one saddle at one site, by harmonic transition-state theory. Each takes its method's energies, and r²SCAN+rVV10's quantum vibrations of the atoms that the zero-point terms cover, with those under 50 cm⁻¹ raised to that. The spread is that of the methods with dispersion. It isn't the whole error, since tunnelling, other paths, anharmonic motion and the other atoms' entropy are left out. None is given where a barrier is too low for the theory, or from a molecule that the method binds by under 3kT. They haven't been checked against measurements, and aren't rates of growth or etching.", "tables": [{"of": "From the gas over the saddle. It's for a free site and an ideal gas at 1 Torr, and holds while adsorbed molecules mostly desorb again. None is given where they would mostly fill the site.", "rates": [{"celsius": 150, "log10_per_second": {"r²SCAN+rVV10": -12.1, "HSE06-D3(BJ)": -17.1, "rev-vdW-DF2": -11.8, "RPBE": -17.2, "ωB97M-V": -16.4}, "spread_in_decades": 5.3}, {"celsius": 250, "log10_per_second": {"r²SCAN+rVV10": -9.3, "HSE06-D3(BJ)": -13.4, "rev-vdW-DF2": -9.1, "RPBE": -13.5, "ωB97M-V": -12.8}, "spread_in_decades": 4.3}, {"celsius": 350, "log10_per_second": {"r²SCAN+rVV10": -7.4, "HSE06-D3(BJ)": -10.9, "rev-vdW-DF2": -7.2, "RPBE": -10.9, "ωB97M-V": -10.4}, "spread_in_decades": 3.7}]}, {"of": "From the path's start over the saddle. The molecule can desorb instead, so this doesn't rank gases by how readily they react.", "rates": [{"celsius": 150, "log10_per_second": {"r²SCAN+rVV10": -5.1, "HSE06-D3(BJ)": -8.8, "rev-vdW-DF2": -3.3, "RPBE": null, "ωB97M-V": -9.0}, "spread_in_decades": 5.7}, {"celsius": 250, "log10_per_second": {"r²SCAN+rVV10": -1.8, "HSE06-D3(BJ)": -4.8, "rev-vdW-DF2": -0.4, "RPBE": null, "ωB97M-V": -4.9}, "spread_in_decades": 4.5}, {"celsius": 350, "log10_per_second": {"r²SCAN+rVV10": 0.4, "HSE06-D3(BJ)": -2.1, "rev-vdW-DF2": 1.6, "RPBE": null, "ωB97M-V": -2.2}, "spread_in_decades": 3.8}]}, {"of": "Backwards from the path's end over the saddle.", "rates": [{"celsius": 150, "log10_per_second": {"r²SCAN+rVV10": -30.0, "HSE06-D3(BJ)": -33.2, "rev-vdW-DF2": -26.9, "RPBE": -25.6, "ωB97M-V": -33.7}, "spread_in_decades": 6.8}, {"celsius": 250, "log10_per_second": {"r²SCAN+rVV10": -21.8, "HSE06-D3(BJ)": -24.3, "rev-vdW-DF2": -19.3, "RPBE": -18.2, "ωB97M-V": -24.8}, "spread_in_decades": 5.5}, {"celsius": 350, "log10_per_second": {"r²SCAN+rVV10": -16.2, "HSE06-D3(BJ)": -18.3, "rev-vdW-DF2": -14.1, "RPBE": -13.2, "ωB97M-V": -18.7}, "spread_in_decades": 4.6}]}]}, "states": {"about": "All of these are r²SCAN+rVV10's, unless a key names another method. An atom's number is its place in the cell, and a bonded neighbour is any atom within about 1.3 times the sum of the covalent radii, which at a saddle can be a mere contact. Energies count from the surface before the step, with any arriving gas far away. An imaginary wavenumber is from DFT's curvature along a direction that the optimiser's model gave, so its size is a lower limit. Stiff vibrations are the harmonic ones above 1300 cm⁻¹, of the atoms around the reacting bonds alone. A slab's gap and edges are those of the whole thin slab at its k-points, surface states and underside included, so they aren't the material's own. Where a molecule has no bound empty level, its LUMO is a state of its box. The dipole is the whole cell's, and is positive where its positive end is on top.", "in_order": [{"state": "the surface before the step", "is": "a minimum", "lengths_Å": {"O71–Al88": 1.67}, "bonded_neighbours_Å": {"O71": "Al88 1.67, Al89 1.77", "Al88": "O71 1.67, O82 1.67, O61 1.76"}, "bader_charges_e": {"O71": -1.68, "Al88": 2.54}, "gap_eV": {"r²SCAN+rVV10": 4.33, "HSE06-D3(BJ)": 5.39}, "band_edges_from_the_vacuum_eV": {"r²SCAN+rVV10": {"highest_filled": -7.2, "lowest_empty": -2.87}, "HSE06-D3(BJ)": {"highest_filled": -8.03, "lowest_empty": -2.64}}, "dipole_e_Å": -0.65}, {"state": "the arriving gas", "is": "a molecule of CF₄", "lengths_Å": {"C100–F101": 1.32}, "bonded_neighbours_Å": {"C100": "F104 1.32, F103 1.32, F102 1.32, F101 1.32", "F101": "C100 1.32"}, "bader_charges_e": {"C100": 2.66, "F101": -0.67}, "homo_lumo_gap_eV": {"r²SCAN+rVV10": 10.79, "HSE06-D3(BJ)": 11.87}}, {"state": "the path's start", "is": "a minimum", "energy_eV": -0.33, "lengths_Å": {"F101–Al88": 2.15, "C100–O71": 3.21, "C100–F101": 1.38, "O71–Al88": 1.67}, "stiff_vibrations_per_cm": [1313], "bonded_neighbours_Å": {"O71": "Al88 1.67, Al89 1.77", "Al88": "O71 1.67, O82 1.68, O61 1.77, F101 2.15", "C100": "F102 1.30, F104 1.31, F103 1.31, F101 1.38", "F101": "C100 1.38, Al88 2.15"}, "bader_charges_e": {"O71": -1.67, "Al88": 2.57, "C100": 2.65, "F101": -0.69, "sum over the atoms from the gas": -0.02}, "gap_eV": {"r²SCAN+rVV10": 4.35, "HSE06-D3(BJ)": 5.42}, "dipole_e_Å": -0.28}, {"state": "the saddle", "is": "a saddle", "energy_eV": 1.15, "lengths_Å": {"F101–Al88": 1.76, "C100–O71": 2.24, "C100–F101": 1.96, "O71–Al88": 1.73}, "angles_deg": {"C100–F101–Al88": 104, "O71–Al88–F101": 90, "F101–C100–O71": 72, "Al88–O71–C100": 94}, "imaginary_wavenumber_per_cm": 300, "stiff_vibrations_per_cm": [1401], "bonded_neighbours_Å": {"O71": "Al88 1.73, Al89 1.81", "Al88": "O82 1.70, O71 1.73, O61 1.79, F101 1.76", "C100": "F104 1.28, F102 1.30, F103 1.30", "F101": "Al88 1.76"}, "bader_charges_e": {"O71": -1.5, "Al88": 2.58, "C100": 2.45, "F101": -0.74, "sum over the atoms from the gas": -0.23}, "gap_eV": {"r²SCAN+rVV10": 2.07, "HSE06-D3(BJ)": 3.23}, "dipole_e_Å": -0.15}, {"state": "the path's end", "is": "a minimum", "energy_eV": -2.49, "lengths_Å": {"F101–Al88": 1.65, "C100–O71": 1.33, "C100–F101": 3.23, "O71–Al88": 1.85}, "stiff_vibrations_per_cm": [1309], "bonded_neighbours_Å": {"O71": "C100 1.33, Al88 1.85, Al89 2.09", "Al88": "F101 1.65, O82 1.70, O61 1.78, O71 1.85", "C100": "F103 1.31, F104 1.33, F102 1.41, O71 1.33", "F101": "Al88 1.65"}, "bader_charges_e": {"O71": -1.43, "Al88": 2.59, "C100": 2.52, "F101": -0.88, "sum over the atoms from the gas": -0.35}, "gap_eV": {"r²SCAN+rVV10": 4.46, "HSE06-D3(BJ)": 5.54}, "dipole_e_Å": -0.82, "other_bonds_since_the_reactants": "Al89–F102 formed"}]}, "structures": {"about": "Positions in Å of the reacting groups and the atoms that hold them, with the vacuum along +z. The minima and saddles are r²SCAN+rVV10's. The slab is periodic in its plane, so two bonded atoms may be printed a cell apart.", "the path's start": "O61 11.07 5.58 14.81; O71 8.77 6.78 16.12; O82 11.53 8.15 15.51; Al88 10.39 6.94 15.73; Al89 7.72 5.74 15.15; C100 10.40 5.74 18.67; F101 11.14 6.30 17.64; F102 9.79 4.68 18.21; F103 11.27 5.41 19.60; F104 9.56 6.63 19.11", "the saddle": "O61 11.07 5.56 14.84; O71 8.75 6.78 16.11; O82 11.48 8.15 15.42; Al88 10.46 6.88 15.89; Al89 7.70 5.71 15.10; C100 8.88 6.35 18.30; F101 10.70 6.45 17.58; F102 7.91 5.55 18.00; F103 9.48 5.84 19.33; F104 8.60 7.58 18.46", "the path's end": "O61 11.08 5.57 14.84; O71 8.88 6.83 16.19; O82 11.43 8.18 15.32; Al88 10.72 6.83 16.05; Al89 7.62 5.61 15.06; C100 8.15 6.96 17.30; F101 11.32 6.37 17.52; F102 7.15 5.98 17.21; F103 8.79 6.74 18.43; F104 7.53 8.13 17.39"}, "run_times": ["search for a molecule's low forms with the learned potential OrbMol-v2 (5 atoms): 15 s on 8 vCPUs (AMD EPYC).", "search for the step's paths with the learned potential PET-MAD and D3(BJ) (104 atoms): 6,617 s on 16 vCPUs (AMD EPYC).", "r²SCAN+rVV10 relaxation, with the learned potential PET-MAD choosing the steps, 8 runs (99 to 104 atoms): 47 to 119 s each on 16 vCPUs (AMD EPYC, Intel Xeon, Intel Xeon 6975P-C).", "r²SCAN+rVV10 single point, with a search for lower electronic states, 11 runs (99 to 104 atoms): 56 to 104 s each on 16 vCPUs (AMD EPYC, AMD EPYC 9755, Intel Xeon, Intel Xeon 6975P-C, Intel Xeon Platinum 8375C).", "r²SCAN+rVV10 relaxation of a molecule in the DFT code, with the learned potential PET-MAD choosing the steps (5 atoms): 14 s on 8 vCPUs (AMD EPYC).", "r²SCAN+rVV10 single point of a molecule in the DFT code, with a search for lower electronic states (5 atoms): 13 s on 8 vCPUs (AMD EPYC).", "r²SCAN+rVV10 search for saddles and their ends in the DFT code, with the learned potential PET-MAD choosing the steps (104 atoms): 706 s on 16 vCPUs (Intel Xeon).", "search for the lowest product with the learned potential PET-MAD and D3(BJ) (104 atoms): 494 s on 16 vCPUs (AMD EPYC).", "rev-vdW-DF2 single point of a molecule in the DFT code, with a search for lower electronic states (5 atoms): 12 s on 8 vCPUs (AMD EPYC).", "RPBE single point of a molecule in the DFT code, with a search for lower electronic states (5 atoms): 7 s on 8 vCPUs (AMD EPYC).", "HSE06-D3(BJ) single point of a molecule in the DFT code, with a search for lower electronic states (5 atoms): 15 s on 8 vCPUs (AMD EPYC).", "ωB97M-V single point of a molecule in the DFT code, with a search for lower electronic states (5 atoms): 33 s on 8 vCPUs (AMD EPYC).", "rev-vdW-DF2 single point, with a search for lower electronic states, 2 runs (99 to 104 atoms): 32 to 49 s each on 16 vCPUs (AMD EPYC, Intel Xeon 6975P-C).", "RPBE single point, with a search for lower electronic states, 2 runs (99 to 104 atoms): 17 to 37 s each on 16 vCPUs (AMD EPYC, Intel Xeon 6975P-C).", "HSE06-D3(BJ) single point, with a search for lower electronic states (99 atoms): 11 s on one H200.", "ωB97M-V single point, with a search for lower electronic states (99 atoms): 18 s on one H200.", "rev-vdW-DF2 single points on 3 structures in the DFT code, with a search for lower electronic states (104 atoms): 207 s on 16 vCPUs (Intel Xeon).", "RPBE single points on 3 structures in the DFT code, with a search for lower electronic states (104 atoms): 73 s on 16 vCPUs (Intel Xeon 6975P-C).", "HSE06-D3(BJ) single points on 3 structures in the DFT code, with a search for lower electronic states (104 atoms): 37 s on one H100.", "ωB97M-V single points on 3 structures in the DFT code, with a search for lower electronic states (104 atoms): 83 s on one H100.", "r²SCAN+rVV10 force constants by finite differences in the DFT code, 4 runs (99 to 104 atoms): 190 to 925 s each on 16 vCPUs (AMD EPYC, AMD EPYC 9755, Intel Xeon).", "r²SCAN+rVV10 force constants by finite differences in the DFT code (5 atoms): 62 s on 8 vCPUs (AMD EPYC).", "HSE06-D3(BJ) single point, with a search for lower electronic states (104 atoms): 13 s on one H100.", "ωB97M-V single point, with a search for lower electronic states (104 atoms): 23 s on one H100."]}